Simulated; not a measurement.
{"formula": "SrZn2As2", "space_group": "P-3m1", "property": "point defect", "of": {"defect": "As on Zn's site"}, "method": {"name": "HSE06 supercell at one k-point, with the atoms held where r²SCAN left them after a search in PBEsol, and corrected for its size", "program": "VASP 6.6.1, with our DFT code for the band gap and the permittivities, our DFT code for the step to the valence-band top, and pydefect 0.10.1 for the correction", "known_error": "This sort of defect wasn't checked systematically, but donors' levels deeper than 0.1 eV were 0.3 eV from measured ones on average, and anion vacancies' 0.5 eV. Any check of this hybrid's levels against measurement, here or in the notes, used r²SCAN's step from the supercell's highest filled level to the valence-band top. None was repeated with the hybrid's own step, which is used here. That step is calculated in our DFT code, and is taken to be the same in VASP."}, "notes": ["Charges from +3 to −3 were calculated, in a supercell of 50 atoms whose images lie 10.3 Å apart. There, at one mean-value k-point, away from Γ, VASP relaxed 27 defect structures with PBEsol, and then, with r²SCAN, the best at each charge that the defect held. A relaxation stops, often at its first step in the second functional, once it is predicted to gain under 4 meV more in the first or 8 meV in the second, and that gain is counted. One that runs out of steps may have up to 50 meV left. The size correction (after Kumagai and Oba) uses a static permittivity of 17 to 20 by axis.", "Only the nearest neighbours are listed, so longer bonds may be left out."], "caution": "The crystal's structure or ground state is in some doubt; see the notes after the results.", "values": {"host_band_gap_eV": 1.14, "stable_charges": [1, -1], "further_charges_may_be_stable": true, "transition_levels": [{"charges": "+1/-1", "above_valence_band_eV": 0.64, "below_conduction_band_eV": 0.5}]}, "structure": {"cell": {"a": 4.214, "c": 7.271}, "sites": [["Sr", "1a", 0, 0, 0], ["Zn", "2d", "1/3", "2/3", 0.3713], ["As", "2d", "1/3", "2/3", 0.7278]], "relaxed_in": "r²SCAN", "starting_structure": "a calculated one from the Materials Project"}, "ground_state": {"method": "r²SCAN", "program": "our DFT code", "energy_above_hull_meV_per_atom": 0, "magnetic_order": "none"}, "notes_on_the_results": {"notes": ["VASP then ran HSE06 on six of the defect's structures and on the perfect cell, with the atoms held. Those are the states that were stable in r²SCAN or might become so, and the hybrid hasn't tested any other charge. The valence-band top is the perfect cell's highest level, moved by HSE06's own step from its k-point to the true top, and the gap of 1.1 eV is HSE06's by our DFT code. The step from the perfect cell's highest filled level to the valence-band top is 0.48 eV, by two HSE06 runs in our DFT code on r²SCAN's structures: the perfect supercell at its one k-point, and the crystal's own cell on a k-mesh. Having only one k-point shifts that level, usually downwards through the exact exchange, and counting the step from it cancels that error.", "As the Fermi level rises through the gap, the defect's charge goes from +1 to −1. (+1/−1) lies 0.64 eV above the valence-band top and 0.50 eV below the conduction-band bottom. It takes more than one electron at once, but there the charge 0 lies 0.04 eV higher, so near that a negative U isn't shown.", "Counting from the valence-band top, the study from r²SCAN's energies, in the same gap, has (+1/−1) at 0.61 eV.", "At a charge of +1, it has 4 As at 2.58 to 2.64 Å and 3 Zn at 3.14 Å, where Zn had 4 As at 2.54 to 2.59 Å and 3 Zn at 3.07 Å. At a charge of −1, it has 3 As at 2.63 to 2.66 Å and 3 Sr at 3.09 to 3.13 Å, where Zn had 4 As at 2.54 to 2.59 Å and 3 Zn at 3.07 Å (of which 3 Zn are now 3.46 to 3.49 Å away and 1 As is now 3.37 Å away), and lies 0.7 Å off the site.", "The remaining notes are on the crystal's structure and ground state.", "Learned potentials relaxed some other structures of this formula and put them higher, and DFT didn't calculate them, so one may still be lower.", "At its size, the gap in r²SCAN is typically 20 to 40% too narrow, by our tests, and can be under half the real one."]}, "run_times": {"this_property": ["Our DFT code, r²SCAN single point (5 atoms, 144 k-points): 5 s on 4 vCPUs (Intel Xeon 6975P-C).", "Our DFT code, HSE06 single point with band energies (5 atoms, 196 k-points, bands at 2 k-points): 94 s on 16 vCPUs (AMD EPYC 7R43).", "Our DFT code, r²SCAN single point with band energies (5 atoms, 196 k-points, bands at 4 k-points): 3 s on 4 vCPUs (Intel Xeon 6975P-C).", "Our DFT code, r²SCAN DFPT Γ-point phonons, permittivity and Born charges with their ground state (5 atoms, 375 k-points, further k-points of its own for the field's response): 43 s on 16 vCPUs (AMD EPYC).", "pydefect, finite-size charge corrections, 38 runs: 1 to 5 s each on 4 vCPUs, summing to 1.8 min.", "Our DFT code, HSE06 single point of the perfect supercell for the step to the valence-band top (50 atoms, 1 k-point): 20 s on 16 vCPUs (Intel Xeon).", "Our DFT code, HSE06 single point with band edges for the step to the valence-band top (5 atoms, 196 k-points): 10 s on 16 vCPUs (Intel Xeon).", "Its runs, timed or not, include those on the perfect crystal, and the semilocal search for the defect's structures."]}}